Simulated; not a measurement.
{"formula": "CaZnOS", "space_group": "P6_3mc", "property": "the gap and the moments in HISS, a hybrid with two range separations", "method": {"name": "a middle-range hybrid, starting from the crystal as relaxed in r²SCAN", "program": "dft", "run_in": "HISS", "in_general": "HISS has exact exchange only at middle range (Lucero et al., 2012). Spin–orbit coupling and zero-point motion are left out. Allowing for those, in our tests it usually beat HSE06 in main-group semiconductors above 1.5 eV (tetrahedral ones mostly within 0.3), copper and silver halides, and wide-gap ionic crystals, though there it stays too narrow. Narrower gaps were too wide, and transition-metal oxides' by up to 3 eV. The DFT code gives the levels and the moments, and our own scripts find the band edges among them.", "caveats": ["The authors of HISS fitted its three parameters partly to the band gaps of a small set of solids, and this crystal may have been among them."]}, "notes": ["The DFT code calculated the crystal as relaxed in r²SCAN, with no atom moved, in HISS, which has exact exchange only at middle range, on PBE: at most 36%, where two electrons are 0.8 Å apart, and none where they meet or are far apart."], "values": {"band_gap_by_HISS_in_eV": 4.65, "excess_of_the_least_direct_gap_over_the_band_gap_by_HISS_in_eV": 0}, "structure": {"cell": {"a": 3.75, "c": 11.333}, "sites": [["Ca", "2b", "1/3", "2/3", 0], ["Zn", "2a", 0, 0, 0.229], ["O", "2a", 0, 0, 0.0616], ["S", "2b", "1/3", "2/3", 0.3107]], "relaxed_in": "r²SCAN", "starting_structure": "a calculated one from the Materials Project"}, "notes_on_the_results": {"notes": ["Band gap (HISS): 4.65 eV, direct, at Γ. r²SCAN's own gap is 3.39 eV, and direct."]}, "run_times": {"this_calculation": ["HISS single point (8 atoms, 50 k-points): 9 s on 16 vCPUs (AMD EPYC)."]}}